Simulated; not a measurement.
{"formula": "Rb2PbF4", "space_group": "Pbam", "property": "Bader charges", "method": {"name": "r²SCAN, with Bader's analysis of the density", "program": "our DFT code", "known_error": "In our tests on over 100 crystals, our DFT code's and VASP's mean charges of an element differed by 0.01 e in the median, and by about 0.3 e at most, in perchlorates, where our DFT code's match a calculation with all the electrons."}, "notes": ["A Bader charge is not an oxidation state: in a salt it's usually smaller, and in an alloy it also counts how the atoms share the space.", "Our own script averages the atoms' charges, and gives any maximum of the density on a bond between two like atoms of a non-metal or metalloid to those atoms.", "The values leave out spin–orbit coupling.", "The remaining notes are on the crystal's structure and ground state.", "Without spin–orbit coupling, the gap in r²SCAN of a halide of Tl or Pb is typically about 10% too narrow.", "With spin–orbit coupling a gap in r²SCAN is usually too narrow, so it needn't be nearer the real one than the gap without."], "structure": {"cell": {"a": 6.813, "b": 11.238, "c": 3.921}, "sites": [["Rb", "4g", 0.064, 0.3189, 0], ["Pb", "2b", 0, 0, 0.5], ["F", "4g", 0.2162, 0.046, 0], ["F", "4h", 0.1456, 0.8044, 0.5]], "relaxed_in": "r²SCAN", "starting_structure": "a calculated one from the Alexandria database"}, "values": {"mean_charges_e": {"Rb": 0.9, "Pb": 1.56, "F": -0.84}, "mean_basin_volumes_Å3": {"Rb": 25.6, "Pb": 23.0, "F": 17.7}}, "ground_state": {"method": "r²SCAN", "program": "our DFT code", "energy_above_hull_meV_per_atom": 20, "magnetic_order": "none"}, "notes_on_the_results": {"notes": ["The basins leave out 3% of the cell, where the density is under 0.001 electrons per bohr³."]}, "run_times": {"this_property": ["Our DFT code, r²SCAN single point with Bader charges (14 atoms, 120 k-points): 26 s on 4 vCPUs (Intel Xeon)."]}}